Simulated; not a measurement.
{"formula": "K2Na4Co2O5", "space_group": "P4_2/mnm", "property": "orbital make-up of the electronic states", "method": {"name": "r²SCAN+U (U = 2.3 eV on Co), with Löwdin's projections of the states", "program": "our DFT code", "known_error": "In our tests on eleven compounds of Cr to Ni, VASP's U, which acts on other orbitals than our DFT code's, gave the d states 1 to 9 points more of the valence edge, in one made the lowest empty state another band's, and moved the d states' centre up by up to 0.4 eV and the anion's p down by up to 0.6 in the five where those were compared, while another choice of orbitals often changes a share by 10 to 60% of itself."}, "notes": ["Our DFT code projects the states on free atoms' orbitals, made orthogonal by Löwdin's method, and our own script averages over energy, so counts and shares are approximate.", "A shell's centre is the mean energy of the middle 80% of its filled states, over all its element's atoms, and its marks are the means around their 10% and 90% points. Its count includes its share of the bonds, so a formally empty shell has one too.", "What a shell has below the lowest energy that is counted, as in the 2s bands of N, O and F, is left out, so its count can be short.", "Energies are from the valence-band top, and states are counted down to −12 eV, or −17 for K 3p. A shell may have gaps between its marks, so its centre is a mean and needn't be a level. Weight in a distant band can pull a mark far out, and the centre too.", "The U lowers the filled states of the shell that it acts on and raises the empty ones, so these figures depend on its size.", "The shares of the highest filled and the lowest empty state are means over any states that are degenerate with them. Those within 0.3 eV can differ, since a flatter band nearby can outweigh that state.", "The remaining notes are on the crystal's structure and ground state.", "In our tests on oxides, the gap in r²SCAN with a U missed measured ones by 0.5 eV on average, and was about as often too wide as too narrow.", "r²SCAN+U can choose the wrong magnetic order, or give one to a crystal that really has none."], "caution": "Some of these results are doubtful; see the notes after them.", "values": {"filled_shells": {"K 3p": {"electrons_per_atom": 5.9, "centre_eV": -14.02, "lower_mark_eV": -14.1, "upper_mark_eV": -13.8}, "Co 3d": {"electrons_per_atom": 7.2, "centre_eV": -2.98, "lower_mark_eV": -5.4, "upper_mark_eV": -0.3}, "O 2p": {"electrons_per_atom": 5.3, "centre_eV": -2.3, "lower_mark_eV": -4.3, "upper_mark_eV": -0.7}}, "shares_within_0.3_eV_of_the_valence_band_top_percent": {"Co 3d": 52, "O 2p": 44, "the rest": 5}, "shares_within_0.3_eV_of_the_conduction_band_bottom_percent": {"Co 3d": 21, "O 2p": 6, "the rest": 73}, "shares_of_the_highest_filled_state_percent": {"Co 3d": 56, "O 2p": 42, "the rest": 2}, "shares_of_the_lowest_empty_state_percent": {"Co 3d": 16, "O 2p": 3, "the rest": 81}}, "structure": {"cell": {"a": 6.289, "c": 10.316}, "sites": [["K", "4f", 0.3042, 0.3042, 0], ["Na", "4d", 0, 0.5, 0.25], ["Na", "4e", 0, 0, 0.2207], ["Co", "4g", 0.2139, 0.7861, 0], ["O", "2a", 0, 0, 0], ["O", "8j", 0.2158, 0.2158, 0.3358]], "relaxed_in": "r²SCAN+U (U = 2.3 eV on Co)", "starting_structure": "a measured one from the Crystallography Open Database"}, "ground_state": {"method": "r²SCAN+U", "program": "our DFT code", "energy_above_hull_meV_per_atom": 0, "magnetic_order": "antiferromagnetic"}, "notes_on_the_results": {"notes": ["The highest energy at which K 3p holds most of the states is −13.74 eV, and the next band begins 8.20 eV above that.", "The rest of the states lies in shells that aren't named, such as most elements' outer s, or in no orbital, as between the atoms. At the conduction-band bottom it is so large that the named shells are a poor description. Most metals' empty p shells aren't projected on, so their neighbours' counts and shares take in part of that weight.", "The remaining notes are on the crystal's structure and ground state.", "The lowest calculated mixture of competing phases rests on the fitted energy of Co, with which that metal's compounds are usually off by 0.1 eV for each of its atoms, and seldom by over 0.3. Alloys and other metal-rich compounds of Co are left out in r²SCAN+U, and one of them might lower the mixture.", "The electrons with a U may settle in several states, and this is the lowest that a search found in this cell."]}, "run_times": {"this_property": ["Our DFT code, r²SCAN+U single point with density of states (26 atoms, 48 k-points, 486-point k-mesh for the density of states, spin-polarised): 3.1 min on 16 vCPUs (AMD EPYC)."]}}